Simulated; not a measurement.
{"formula": "Cu2MgSiS4", "space_group": "Pmn2_1", "property": "electronic permittivity and Born charges", "method": {"name": "HSE06 perturbation theory, with the ions held, on the structure from r²SCAN", "program": "dft", "known_error": "In our tests of HSE06 on 19 crystals without moments, the electronic permittivity was typically 2% from the measured one, and at worst 35% too low."}, "notes": ["The indices and the reflectance, at normal incidence, hold well below the gap and above the vibrations, and the polarisability is by Clausius and Mossotti's relation. A single permittivity is a mean over directions, and the single index and the reflectance follow from the mean electronic permittivity. The principal indices are listed lowest first, and the birefringence is their spread.", "Tensors have x along a and y in the plane of a and b, and a Born tensor is that of the atom at its site's listed position, with a row for each direction of the field. An element's sites are numbered in the structure's order.", "The structure's stability wasn't tested in HSE06.", "The remaining notes are on the crystal's structure and ground state.", "r²SCAN puts Cu's and Ag's filled d levels too high, so such a compound's gap is typically 0.6 to 1.1 eV too narrow, and can close."], "structure": {"cell": {"a": 7.543, "b": 6.405, "c": 6.17}, "sites": [["Cu", "4b", 0.2479, 0.1767, 0], ["Mg", "2a", 0, 0.3438, 0.4894], ["Si", "2a", 0, 0.6782, 0.9919], ["S", "2a", 0, 0.3589, 0.8887], ["S", "2a", 0, 0.6953, 0.3389], ["S", "4b", 0.2284, 0.8381, 0.8691]], "relaxed_in": "r²SCAN", "starting_structure": "a measured one from the Crystallography Open Database"}, "values": {"electronic_permittivity": 5.46, "refractive_index": 2.34, "principal_refractive_indices": [2.298, 2.35, 2.364], "birefringence": 0.066, "reflectance_below_the_gap": 0.161, "electronic_polarisability_Å3_per_formula_unit": 21.3, "electronic_permittivity_tensor": [[5.28, 0, 0], [0, 5.52, 0], [0, 0, 5.59]], "born_charges_e": [{"site": "Cu", "mean": 0.69, "tensor": [[0.68, -0.05, -0.01], [-0.06, 0.69, -0.03], [0, 0.03, 0.71]]}, {"site": "Mg", "mean": 2.14, "tensor": [[2.25, 0, 0], [0, 1.97, 0.09], [0, -0.18, 2.2]]}, {"site": "Si", "mean": 2.85, "tensor": [[2.66, 0, 0], [0, 2.93, 0.03], [0, -0.29, 2.96]]}, {"site": "S1", "mean": -1.66, "tensor": [[-1.07, 0, 0], [0, -2.14, -0.47], [0, -0.26, -1.75]]}, {"site": "S2", "mean": -1.59, "tensor": [[-1.06, 0, 0], [0, -1.37, 0.01], [0, 0.31, -2.33]]}, {"site": "S3", "mean": -1.56, "tensor": [[-2.07, -0.25, 0.17], [-0.23, -1.38, 0.18], [0.26, 0.21, -1.24]]}]}, "ground_state": {"method": "r²SCAN", "program": "dft", "energy_above_hull_meV_per_atom": 2, "magnetic_order": "none"}, "notes_on_the_results": {"notes": ["The field's k-mesh was a little too coarse. So the response is corrected by two thirds of the change that r²SCAN shows from that mesh to a converged one, since HSE06's electronic permittivity changed by about that share in our tests. Uncorrected, its mean is 5.41."]}, "run_times": {"this_property": ["HSE06 single point (16 atoms, 3×3×3 k-mesh): 76 s on 16 vCPUs (AMD EPYC).", "HSE06 DFPT permittivity and Born charges with their ground state (16 atoms, 3×3×3 k-mesh): 20 min on 16 vCPUs (AMD EPYC).", "r²SCAN DFPT permittivity and Born charges with their ground state, 2 runs (16 atoms): 37 s (3×3×3 k-mesh) and 11 min (54 k-points, 360-point k-mesh for the field's response in a reduced basis) on 16 vCPUs (AMD EPYC).", "Together these used 8.8 vCPU-hours."]}}